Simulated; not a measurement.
{"formula": "Rb2SrPuO6", "space_group": "Fm-3m", "property": "effective masses", "method": {"name": "r²SCAN without spin–orbit coupling or phonons, as the bare bands' conductivity masses, averaged over each edge's carriers at 300 K", "program": "The DFT code and BoltzTraP2 26.3.1"}, "notes": ["The distance to the next band is the least at one k-point, among the states within 0.1 eV of the edge.", "Values are capped at 50 mₑ. A heavier mass is only rough, and the interpolation's noise can make it far too light.", "In reality an actinide's 5f bands are much changed by spin–orbit coupling and by correlation, which are left out, so the figures for any edge that is made of them are only a rough guide.", "Coordinates of k are in the reciprocal axes of the conventional cell.", "The remaining notes are on the crystal's structure and ground state.", "The ground state's two gaps alone don't show whether spin–orbit coupling has inverted the bands.", "Where empty 5f levels set the gap, that in r²SCAN can be far narrower than a hybrid functional's, and we haven't tested it against measurement.", "With spin–orbit coupling a gap in r²SCAN is usually too narrow, unless the bands are inverted, so it needn't be nearer the real one than the gap without."], "caution": "Some of these results are doubtful; see the notes after them.", "structure": {"cell": {"a": 8.861}, "sites": [["Rb", "8c", 0.25, 0.25, 0.25], ["Sr", "4a", 0, 0, 0], ["Pu", "4b", 0.5, 0.5, 0.5], ["O", "24e", 0.2786, 0, 0]], "relaxed_in": "r²SCAN", "starting_structure": "a calculated one from the Alexandria database"}, "values": {"electron_mass_mₑ": "over 50", "electron_density_of_states_mass_mₑ": "over 50", "conduction_bottom_at": "Γ", "distance_to_the_next_conduction_band_eV": 1.06, "hole_mass_mₑ": 7.0, "hole_density_of_states_mass_mₑ": 33, "effective_density_of_valence_states_at_300_K_per_cm3": 4.9e+21, "valence_top_at": "near k = (0.48, 0.48, 0)", "distance_to_the_next_valence_band_eV": 0.0}, "ground_state": {"method": "r²SCAN", "program": "dft", "energy_above_hull_meV_per_atom": 48, "magnetic_order": "none"}, "notes_on_the_results": {"notes": ["The conduction band comes within 0.02 eV of its bottom at a point near k = (0.48, 0.48, 0) too.", "Electrons, whose edge lies at Γ: 4200 mₑ in all directions. Their band comes within 0.02 eV of that edge at a point near k = (0.48, 0.48, 0), where the gap counts as direct. Their density-of-states mass, with all bands and valleys, is 51 mₑ. At the edge's own wavevector, the next band lies 1.25 eV higher. Among the states within 0.1 eV of the edge, that vertical distance falls to about 1.06 eV.", "With spin–orbit coupling the conduction bottom is at L, so the electrons' masses may differ from these.", "The gap of these bands, 0.71 eV, is well under HSE06's with spin–orbit coupling, 2.13, so their edges may be other states than the real ones, or have other shapes."], "on_the_method": {"known_error": "We have no test on bands as narrow as its electrons' and holes', whose masses depend strongly on the functional, and whose real carriers often hop as small polarons."}}, "run_times": {"this_property": ["r²SCAN single point with band energies, 3 runs (10 atoms, 5×5×5 k-mesh): from 7 s (bands at 1 k-point) to 20 s (bands at 120 k-points) on 4 vCPUs (Intel Xeon), summing to 36 s.", "r²SCAN single point with band energies, 3 runs (10 atoms, 5×5×5 k-mesh): from 6 s to 13 s (both of those: bands at 320 k-points) on 16 vCPUs, summing to 29 s.", "BoltzTraP2, band interpolation and Boltzmann transport (10 atoms, 7 bands, 298 irreducible k-points): 6 s on 4 vCPUs (AMD EPYC).", "Together these used 11 vCPU-minutes."]}}